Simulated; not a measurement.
{"formula": "Zn4BeS5", "space_group": "I-4m2", "property": "point defect", "of": {"defect": "Mn on Zn's site", "site": ["Zn", "4e", 0, 0, 0.1981]}, "method": {"name": "HSE06 supercell at one k-point, with the atoms held where r²SCAN left them after a search in PBEsol, and corrected for its size", "program": "VASP 6.6.1, with our DFT code for the band gap and the permittivities, and pydefect 0.10.1 for the correction", "known_error": "Twelve levels of V to Ni in five semiconductors, none an oxide or halide, lay 0.2 eV too near the valence band on average and up to 0.75."}, "notes": ["Where Mn has a partly filled d or f shell, its levels are less sure, since its structures and spins come from semilocal functionals, and a hybrid too can misplace such a shell.", "Only the nearest neighbours are listed, so longer bonds may be left out.", "The remaining notes are on the crystal's structure and ground state.", "The gap in r²SCAN is typically 20 to 30% too narrow, by our tests."], "caution": "Some of these results are doubtful; see the notes after them.", "values": {"host_band_gap_eV": 3.75, "stable_charges": [0], "transition_levels": []}, "structure": {"cell": {"a": 3.726, "c": 26.625}, "sites": [["Zn", "4e", 0, 0, 0.1981], ["Zn", "4e", 0, 0, 0.4057], ["Be", "2a", 0, 0, 0], ["S", "2c", 0, 0.5, 0.25], ["S", "4f", 0, 0.5, 0.042], ["S", "4f", 0, 0.5, 0.6462]], "relaxed_in": "r²SCAN", "starting_structure": "a calculated one, made by putting other elements into a structure from the Materials Project or the Crystallography Open Database and relaxing it with the learned potential PET-OMat"}, "ground_state": {"method": "r²SCAN", "program": "our DFT code", "energy_above_hull_meV_per_atom": 22, "magnetic_order": "none"}, "notes_on_the_results": {"notes": ["Charges from +3 to −1 were calculated, in a supercell of 90 atoms whose images lie 11.2 Å apart. There, at one mean-value k-point, away from Γ, VASP relaxed 23 defect structures with PBEsol, and then, with r²SCAN, the best at each charge that the defect held. A relaxation stops, often at its first step in the second functional, once it is predicted to gain under 4 meV more in the first or 8 meV in the second, and that gain is counted. One that runs out of steps may have up to 50 meV left. The size correction (after Kumagai and Oba) uses a static permittivity of 8.2 to 8.5 by axis. Of two sites it is on the one that is lowest at a charge of +3, by 0.17 eV in PBEsol. Its other charges were started only there, and on another site its levels may differ.", "VASP then ran HSE06 on three of the defect's structures and on the perfect cell, with the atoms held. Those are the states that were stable in r²SCAN or might become so, with any other spin that lay lowest in PBEsol but that neither of the two could hold, and the hybrid hasn't tested any other charge. The valence-band top is the perfect cell's highest level, moved by r²SCAN's step from its k-point to the true top, and the gap of 3.8 eV is HSE06's by our DFT code.", "The defect is neutral at every Fermi level, with no level found in the gap. No positive state was found to be stable in the gap (though the crossing (+1/0) lies only 0.10 eV inside the valence band). No negative state was found to be stable in the gap.", "Counting from the valence-band top, the study from r²SCAN's energies, in the same gap, has no level in the gap.", "At a charge of 0, with five unpaired electrons and 97% of the atoms' spin on one Mn, it has 4 S at 2.39 Å, where Zn had 4 S at 2.32 Å.", "HSE06 often makes so wide a gap too narrow, by a few tenths of an eV or, in the widest, by over 2 eV, so levels may lie further from one edge or both than is given, and one just inside the true gap may be missed."]}, "run_times": {"this_property": ["Our DFT code, r²SCAN single point (10 atoms, 49 k-points): 4 s on 4 vCPUs (Intel Xeon 6975P-C).", "Our DFT code, HSE06 single point with band energies (10 atoms, 25 k-points, bands at 3 k-points): 27 s on 16 vCPUs (AMD EPYC).", "Our DFT code, r²SCAN single point with band energies (10 atoms, 144 k-points, bands at 4 k-points): 11 s on 4 vCPUs (AMD EPYC).", "Our DFT code, r²SCAN DFPT Γ-point phonons, permittivity and Born charges with their ground state (10 atoms, 49 k-points, further k-points of its own for the field's response): 24 s on 16 vCPUs (AMD EPYC).", "pydefect, finite-size charge corrections, 25 runs: 2 to 4 s each on 4 vCPUs, summing to 69 s.", "Its runs, timed or not, include those on the perfect crystal, and the semilocal search for the defect's structures."]}}